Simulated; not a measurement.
{"formula": "PdNpI6", "space_group": "C2/m", "property": "orbital make-up of the electronic states", "method": {"name": "r²SCAN+rVV10, with Löwdin's projections of the states", "program": "our DFT code", "known_error": "In our tests on 61 crystals, our DFT code and VASP agreed within 0.05 eV on a centre and 1 point on a share nine times in ten, but another choice of orbitals often changes a share by 10 to 60% of itself, and typically moves a centre by 0.1 eV, or by 0.3 for an early metal's d and 0.7 for a metal's p."}, "notes": ["Our DFT code projects the states on free atoms' orbitals, made orthogonal by Löwdin's method, and our own script averages over energy, so counts and shares are approximate.", "A shell's centre is the mean energy of the middle 80% of its filled states, over all its element's atoms, and its marks are the means around their 10% and 90% points. Its count includes its share of the bonds, so a formally empty shell has one too.", "Energies are from the valence-band top, and states are counted down to −12 eV, or −17 for Np 6d and I 5p. A shell may have gaps between its marks, so its centre is a mean and needn't be a level. Weight in a distant band can pull a mark far out, and the centre too.", "In reality the 5f states of Np are much changed by spin–orbit coupling and by correlation, which are left out, so their figures are only a rough guide.", "The shares of the highest filled and the lowest empty state are means over any states that are degenerate with them. Those within 0.3 eV can differ, since a flatter band nearby can outweigh that state.", "The rest of the states lies in shells that aren't named, such as most elements' outer s, or in no orbital, as between the atoms. Most metals' empty p shells aren't projected on, so their neighbours' counts and shares take in part of that weight.", "The d shell of Np is wide enough to take in part of the neighbours' states, so its weight in the filled states can be too high.", "These states are calculated without spin–orbit coupling, which would split I 5p.", "The remaining notes are on the crystal's structure and ground state.", "A partly filled 5f shell has several states in r²SCAN, and a calculation can end in one that is up to 0.1 eV per atom above the lowest, with another gap and another ranking of the magnetic orders.", "The ground state's moments on neptunium are the spins alone, without the orbital moments that spin–orbit coupling brings. The real moments on neptunium, and their order, may be quite different, or they may vanish.", "r²SCAN puts the filled 5f levels of neptunium too high and the empty ones too low, so the real gap may be much wider than r²SCAN's, as it was by 1.5 to 2 eV in our tests of three dioxides.", "With spin–orbit coupling a gap in r²SCAN+rVV10 is usually too narrow, so it needn't be nearer the real one than the gap without.", "r²SCAN+rVV10 can choose the wrong magnetic order, or give one to a crystal that really has none."], "caution": "The crystal's structure or ground state is in some doubt; see the notes after the results.", "values": {"filled_shells": {"Pd 4d": {"electrons_per_atom": 9.1, "centre_eV": -2.0, "lower_mark_eV": -3.9, "upper_mark_eV": -0.4}, "Np 6d": {"electrons_per_atom": 2.3, "centre_eV": null, "lower_mark_eV": null, "upper_mark_eV": -1.0}, "Np 5f": {"electrons_per_atom": 4.0, "centre_eV": -0.82, "lower_mark_eV": -1.6, "upper_mark_eV": -0.3}, "I 5p": {"electrons_per_atom": 5.1, "centre_eV": -1.83, "lower_mark_eV": -3.6, "upper_mark_eV": -0.4}}, "shares_within_0.3_eV_of_the_valence_band_top_percent": {"I 5p": 63, "Pd 4d": 20, "Np 5f": 14, "Np 6d": 1, "the rest": 2}, "shares_within_0.3_eV_of_the_conduction_band_bottom_percent": {"Np 5f": 50, "I 5p": 35, "Pd 4d": 12, "the rest": 3}, "shares_of_the_highest_filled_state_percent": {"I 5p": 85, "Pd 4d": 9, "Np 5f": 2, "Np 6d": 2, "the rest": 1}, "shares_of_the_lowest_empty_state_percent": {"I 5p": 51, "Pd 4d": 28, "Np 5f": 15, "the rest": 5}}, "structure": {"cell": {"a": 7.513, "b": 12.026, "c": 8.195, "beta": 122.33}, "sites": [["Pd", "2a", 0, 0, 0], ["Np", "2c", 0, 0, 0.5], ["I", "4i", 0.459, 0, 0.733], ["I", "8j", 0.0121, 0.1639, 0.2241]], "relaxed_in": "r²SCAN+rVV10", "starting_structure": "a calculated one from the Alexandria database"}, "ground_state": {"method": "r²SCAN+rVV10", "program": "our DFT code", "energy_above_hull_meV_per_atom": 46, "magnetic_order": "antiferromagnetic"}, "notes_on_the_results": {"notes": ["Part of Np 6d lies far down, among the s bands, which pull its lower mark down to −12.0 eV, and can pull its centre too, which comes out at −3.41 eV, so neither is given as a value.", "The remaining notes are on the crystal's structure and ground state.", "Started from a learned potential's guess instead, DFT relaxes the crystal into another form, with space group C2/m and 39.31 Å³ per atom, which is 10 meV per atom lower, and which the energy above the hull doesn't count.", "The ground state's band edges weren't searched for again with spin–orbit coupling, so its gap with that may be too wide."]}, "run_times": {"this_property": ["Our DFT code, r²SCAN+rVV10 single point with density of states (16 atoms, 60 k-points, 320-point k-mesh for the density of states, spin-polarised): 6.1 min on 16 vCPUs (Intel Xeon)."]}}